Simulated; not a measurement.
{"formula": "Ca4O3(OH)2", "space_group": "P-3m1", "property": "electric field gradients and quadrupole couplings", "method": {"name": "r²SCAN+rVV10", "program": "dft", "known_error": "In our tests on 74 crystals, 83 quadrupole couplings of various elements lay typically 10% from the measured ones, and within 25% four times in five, though small ones can be far off."}, "notes": ["The gradients are for atoms at rest. Vzz is the tensor's principal value of largest size. A coupling is the size of eQVzz/h, for the isotope's tabulated quadrupole moment Q (Stone, IAEA, INDC(NDS)-0833, 2021). A site's number counts its element's sites in the structure's order.", "Our tests had no ²H. Where water or a CH₃, NH₃ or NH₄ group turns, a measured coupling is an average, and can be far smaller.", "The remaining notes are on the crystal's structure and ground state.", "The gap in r²SCAN+rVV10 is typically 20 to 30% too narrow, by our tests."], "values": {"sites": {"Ca1": {"Vzz_1e21_V_per_m2": 0.61, "asymmetry": 0.0, "isotope": "43Ca", "quadrupole_coupling_size_MHz": 0.601, "highest_NQR_line_MHz": 0.129}, "Ca2": {"Vzz_1e21_V_per_m2": 0.48, "asymmetry": 0.0, "isotope": "43Ca", "quadrupole_coupling_size_MHz": 0.469, "highest_NQR_line_MHz": 0.1}, "O1": {"Vzz_1e21_V_per_m2": -0.23, "asymmetry": 0.0, "Vzz_axis": "along c", "isotope": "17O", "quadrupole_coupling_size_MHz": 0.14, "highest_NQR_line_MHz": 0.042}, "O2": {"Vzz_1e21_V_per_m2": 12.9, "asymmetry": 0.0, "Vzz_axis": "along c (towards a neighbouring H)", "isotope": "17O", "quadrupole_coupling_size_MHz": 7.99, "highest_NQR_line_MHz": 2.4}, "O3": {"Vzz_1e21_V_per_m2": -0.4, "asymmetry": 0.0, "Vzz_axis": "along c", "isotope": "17O", "quadrupole_coupling_size_MHz": 0.248, "highest_NQR_line_MHz": 0.075}, "H": {"Vzz_1e21_V_per_m2": 4.43, "asymmetry": 0.0, "isotope": "2H", "quadrupole_coupling_size_MHz": 0.306, "highest_NQR_line_MHz": 0.23}}}, "structure": {"cell": {"a": 3.429, "c": 13.079}, "sites": [["Ca", "2c", 0, 0, 0.3146], ["Ca", "2d", "1/3", "2/3", 0.1046], ["O", "1a", 0, 0, 0], ["O", "2d", "1/3", "2/3", 0.4058], ["O", "2d", "1/3", "2/3", 0.7907], ["H", "2d", "1/3", "2/3", 0.4795]], "relaxed_in": "r²SCAN+rVV10", "starting_structure": "a calculated one, made by putting other elements into a structure from the Materials Project or the Crystallography Open Database and relaxing it with the learned potential PET-OMat"}, "ground_state": {"method": "r²SCAN+rVV10", "program": "dft", "energy_above_hull_meV_per_atom": 11, "magnetic_order": "none"}, "notes_on_the_results": {"notes": ["By Löwdin's projections, O1's p orbital along the axis of Vzz holds 1.69 electrons, and the two across it 1.69 each on average; O2's p orbital along the axis of Vzz holds 1.48 electrons, and the two across it 1.81 each on average; O3's p orbital along the axis of Vzz holds 1.70 electrons, and the two across it 1.69 each on average. These counts move charge from anions to cations, so they compare only between sites with like neighbours, and to about 0.03 electron. In our tests such counts followed large changes of a gradient, but not always those of about 10%."]}, "run_times": {"this_property": ["r²SCAN+rVV10 single point with electric field gradients (11 atoms, 363 k-points): 17 s on 4 vCPUs (Intel Xeon).", "r²SCAN+rVV10 single point (11 atoms, 363 k-points): 17 s on 4 vCPUs (Intel Xeon).", "Together these used 2.3 vCPU-minutes."]}}